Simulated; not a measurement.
{"formula": "TlCdVF6", "space_group": "Imma", "property": "relaxed structure and formation energy", "method": {"name": "r²SCAN+U (U = 1 eV on V)", "program": "our DFT code", "known_error": "On oxides and halides with a U in our tests, it missed measured formation enthalpies by 0.03 eV per atom and volumes by 1% on average. Its competing phases and elements may have used any of our builds. Put on one zero, their energies agreed within 0.13 meV per atom in nine of ten, but about one magnetic run in fifty ended in another state."}, "notes": ["A learned potential took the relaxation's first steps, and DFT finished it. No distortion of lower symmetry was looked for, except any that an order of spins or orbitals brings, so the crystal may be unstable against one.", "The values with spin–orbit coupling rest on a further run, with no atom moved and the spins started along c. All the others leave it out. In our tests on six compounds, our DFT code and VASP differed by 0.01 eV per atom on average in the coupling's effect on the formation energy.", "The hull is built from a list of measured and predicted phases of these elements, in the same method. Most of those were relaxed by a learned potential and then loosely by DFT, which in a few left the potential's cell as it was.", "The energies of the metals with a U, and of O₂, F₂ and Cl₂, each have a shift that is fitted to measured formation enthalpies.", "In our tests on fluorides of Cr and Co, the method favoured the metal's higher valence by about 0.2 eV per metal atom, which bears on the energy above the hull.", "A label such as F1 counts that element's sites, in the structure's order.", "The formation energy is relative to hcp Tl, hcp Cd, V's fitted energy and F₂'s fitted energy.", "Our list of phases has no other structure of this formula, so none was compared.", "Its gap is called direct or indirect in the zone of the magnetic cell, which is twice as large as the crystal's primitive cell and folds its bands.", "In our tests on five chlorides and bromides, the gap in r²SCAN with a U was up to 1.5 eV too narrow. We have tested no fluoride, whose gap may be several eV too narrow.", "r²SCAN+U can choose the wrong magnetic order, or give one to a crystal that really has none."], "caution": "Some of these results are doubtful; see the notes after them.", "values": {"formation_energy_eV_per_atom": -2.69, "energy_above_hull_meV_per_atom": 32, "band_gap_eV": 1.92, "gap_is_direct": true, "least_direct_gap_eV": 1.92, "density_g_per_cm3": 5.76, "volume_Å3_per_atom": 15.44, "magnetic_order": "antiferromagnetic", "kind_of_order_is_decided_in_this_method": false, "net_moment_μB_per_formula_unit": 0.0, "formation_energy_with_spin_orbit_eV_per_atom": -2.666, "band_gap_with_spin_orbit_eV": 1.91, "dimensions_of_bonding": 3, "is_polar": false, "nearest_neighbours_Å": {"V–F": 1.91, "Cd–F": 2.15, "Tl–F": 2.87}, "neighbours": {"Tl": "9 F (4 at 2.87, 1 at 2.93 and 4 at 3.10 Å) [2 more F at 3.71 Å]", "Cd": "8 F (2 at 2.15, 4 at 2.42 and 2 at 2.63 Å, the nearest two 180° apart)", "V": "6 F (4 at 1.91 and 2 at 1.97 Å) [VF₆ octahedron, angles 82 to 98°]", "F1": "2 Cd at 2.15 Å (118° apart) and 1 Tl at 2.93 Å", "F2": "2 V at 1.97 Å (141° apart) and 2 Cd at 2.63 Å", "F3": "1 V at 1.91 Å, 1 Cd at 2.42 Å (V–F–Cd 114°) and 2 Tl at 2.87 and 3.10 Å"}, "shortest_distances_of_other_pairs_Å": {"Cd–V": 3.64, "Cd–Cd": 3.69, "V–V": 3.71}, "lowest_mixture_of_other_formulas": [{"formula": "TlVF4", "space_group": "C2/c", "share_of_atoms": 0.667, "formation_energy_eV_per_atom": -2.828, "structure_is_by_analogy": true}, {"formula": "CdF2", "space_group": "Fm-3m", "share_of_atoms": 0.333, "formation_energy_eV_per_atom": -2.509, "structure_is_from": "the Materials Project"}], "energy_above_that_mixture_meV_per_atom": 32}, "structure": {"cell": {"a": 7.371, "b": 7.426, "c": 10.153}, "sites": [["Tl", "4e", 0, 0.25, 0.6479], ["Cd", "4c", 0.25, 0.25, 0.25], ["V", "4a", 0, 0, 0], ["F", "4e", 0, 0.25, 0.3594], ["F", "4e", 0, 0.25, 1.0655], ["F", "16j", 0.1833, -0.0255, 0.1314]], "relaxed_in": "r²SCAN+U (U = 1 eV on V)", "before_relaxation": {"source": "a calculated one from the Alexandria database", "space_group": "Imma", "cell": {"a": 7.609, "b": 7.853, "c": 10.792}, "sites": [["Tl", "4e", 0, 0.25, 0.6063], ["Cd", "4c", 0.25, 0.25, 0.25], ["V", "4a", 0, 0, 0], ["F", "4e", 0, 0.25, 0.3595], ["F", "4e", 0, 0.25, 0.969], ["F", "16j", 0.1836, 0.024, 0.1258]]}}, "notes_on_the_results": {"notes": ["The lowest orders that were compared lie within 1 meV per magnetic atom of each other, so in this method the crystal would order only below about 10 K, if at all, unless other pairs of spins couple more strongly.", "The crystal's relaxation moved far from the starting structure.", "Through its 9 F, Tl shares faces with 2 Tl, edges with 4 Cd and 2 V, and corners with 2 Cd and 4 V. Through its 8 F, Cd shares edges with 4 Tl, 2 Cd and 4 V, and corners with 2 Tl. Through its 6 F, V shares edges with 2 Tl and 4 Cd, and corners with 4 Tl and 2 V (V–F–V 141°).", "The magnetic order is undecided, since the lowest states are too close to rank with confidence.", "The gap depends on the order: in r²SCAN+U and on the same k-points, another state, with a net moment of 2.0 μB per formula unit, has a gap that is 0.07 eV narrower.", "Occupations of the d shells' natural orbitals, out of 1 for each spin, with U = 1 eV on V: V, majority 0.99, 0.98, 0.24, 0.17, 0.13 and minority 0.20, 0.16, 0.10, 0.07 × 2.", "The electrons with a U may settle in several states, and this is the lowest that a search found in this cell."]}, "run_times": {"relaxation_and_ground_state": ["The learned potential PET-OMat, first guess at the structure, which DFT may not use (18 atoms): 16 s on 4 vCPUs (AMD EPYC).", "Our DFT code, r²SCAN+U single point, 12 runs: from 11 s (18 atoms, 3×3×3 k-mesh, light settings) to 73 s (36 atoms, 18 k-points, spin-polarised, light settings) on 4 vCPUs (Intel Xeon), summing to 8.2 min.", "Our DFT code, r²SCAN+U single point, 8 runs (spin-polarised, light settings): from 12 s to 31 s (both of those: 36 atoms, 16 k-points) on 16 vCPUs (Intel Xeon), summing to 2.8 min.", "Our DFT code, r²SCAN+U search for the lowest filling of the orbitals, 2 runs (spin-polarised, light settings): 56 s (36 atoms, 4 k-points) and 6.7 min (18 atoms, 2×2×2 k-mesh) on 4 vCPUs (Intel Xeon).", "Our DFT code, r²SCAN+U relaxation, 5 runs (spin-polarised): from 18 s (18 atoms, 5×5×5 k-mesh, 2 steps) to 98 s (18 atoms, 5×5×5 k-mesh, 12 steps) on 16 vCPUs (Intel Xeon), summing to 3.5 min.", "Our DFT code, r²SCAN+U single point with band energies, 3 runs (36 atoms, spin-polarised): from 9 s (18 k-points, bands at 13 k-points) to 50 s (64 k-points, bands at 29 k-points) on 16 vCPUs, summing to 1.8 min.", "Our DFT code, r²SCAN+U+SOC single point with band energies (36 atoms, 18 k-points, bands at 13 k-points): 1.7 min on 16 vCPUs (Intel Xeon).", "Together these used 3.7 vCPU-hours."]}}